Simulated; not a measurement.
{"formula": "Cs2HgSe2", "space_group": "Pbam", "property": "the gap in a hybrid whose exact exchange follows the crystal's screening at every distance", "method": {"name": "a range-separated dielectric-dependent hybrid, starting from the crystal as relaxed in r²SCAN+rVV10", "program": "dft", "run_in": "DD-RSH-CAM with spin–orbit coupling", "in_general": "DD-RSH-CAM (Chen et al., 2018, Phys. Rev. Materials 2, 073803) has full exact exchange at short range, and at long range a share 1/ε∞, by r²SCAN. Elements beyond Ni bring spin–orbit coupling, except beside some lanthanides. Zero-point motion is omitted. On 37 semiconductors without O or Cu, at measured cells, its mean error was 0.16 eV, and plain HSE06's 0.22. Many oxides' gaps are 0.5 to 1 eV too wide. The DFT code gives the permittivity, the screening and the levels. Our own scripts fit the range, and find the band edges, taking levels between the k-mesh's points from a like hybrid of shorter range."}, "structure": {"cell": {"a": 8.221, "b": 10.265, "c": 4.734}, "sites": [["Cs", "4g", 0.1057, 0.3314, 0], ["Hg", "2b", 0, 0, 0.5], ["Se", "4h", 0.2282, 0.5933, 0.5]], "relaxed_in": "r²SCAN+rVV10", "starting_structure": "a measured one from the Crystallography Open Database"}, "values": {"band_gap_by_DD-RSH-CAM_in_eV": 3.74, "excess_of_the_least_direct_gap_over_the_band_gap_by_DD-RSH-CAM_in_eV": 0.1, "electronic_permittivity_by_r²SCAN": 3.91, "inverse_range_of_the_screening_in_Å⁻¹": 1.14}, "notes_on_the_results": {"notes": ["The DFT code calculated the crystal as relaxed in r²SCAN+rVV10, with no atom moved, and made its orbitals self-consistent in the dielectric-dependent hybrid DD-RSH-CAM. Here its share of exact exchange falls from 100% at short range to 25.6% at long range, and the rest is PBE's. The share is half way down when two electrons are 0.42 Å apart.", "The share at long range is the inverse of the electronic permittivity, which by perturbation theory in r²SCAN is 3.91, the mean of the principal values 3.35, 3.66 and 4.73.", "The inverse range, μ = 1.14 Å⁻¹, is fitted to the screening, as calculated at 1648 wavevectors in the random-phase approximation on r²SCAN's bands.", "Band gap in DD-RSH-CAM, with spin–orbit coupling: 3.74 eV, indirect, from a point near k = (0.5, 0, 0.04) to Γ. The least direct gap is 3.84 eV, at Γ. Without the coupling the band gap is 3.83 eV. The change that the coupling makes was found on a coarser k-mesh. Here k is in the reciprocal axes of the conventional cell."]}, "run_times": {"this_calculation": ["r²SCAN DFPT permittivity and Born charges with their ground state (10 atoms, 40 k-points, further k-points of its own for the field's response): 29 s on 16 vCPUs (Intel Xeon).", "RPA@r²SCAN dielectric matrix at one q-point with its ground state (10 atoms, 2 k-points, 1,667 empty bands, 150 eV screening cutoff): 82 s on 16 vCPUs (Intel Xeon).", "DD-RSH-CAM single point, 2 runs (10 atoms): 70 s (8 k-points) and 3.3 min (45 k-points) on 16 vCPUs (Intel Xeon).", "DD-RSH-CAM's screened stand-in single point with band energies, 2 runs (10 atoms): 2.0 min (8 k-points, bands at 8 k-points) and 6.0 min (45 k-points, bands at 10 k-points) on 16 vCPUs (Intel Xeon).", "r²SCAN+SOC single point with band energies (10 atoms, 16 k-points, with a search for the band edges over many further k-points): 38 s on 16 vCPUs (Intel Xeon).", "DD-RSH-CAM+SOC single point (10 atoms, 8 k-points): 5.1 min on 16 vCPUs (Intel Xeon).", "DD-RSH-CAM's screened stand-in+SOC single point with band energies (10 atoms, 8 k-points, bands at 2 k-points): 25 min on 16 vCPUs (Intel Xeon).", "Together these used 12 vCPU-hours."]}}